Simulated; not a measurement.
{"material": "HfO2 with Mg on 6.25% of the cation sites and compensating vacancies on 3.12% of the O sites, as a (001) film at 0% biaxial strain", "wanted": "its permittivity, stiffness and piezoelectric constants", "series": ["HfO2 with n Mg on cation sites and n anion vacancies, in a cell of 32 formula units, as a (001) film at 0% strain: the number n changes", "Fluorite oxides with 2 Mg on cation sites and 2 anion vacancies, in a cell of 32 formula units, as a (001) film at 0% strain: the host changes", "HfO2 with 2 X on cation sites and 2 anion vacancies, in a cell of 32 formula units, as a (001) film at 0% strain: the element X changes", "HfO2 with 2 Mg on cation sites and 2 anion vacancies, in a cell of 32 formula units, as a (001) film: the strain changes"], "method": "Plane-wave PAW DFT in our DFT code, at 0 K, in a neutral periodic cell of 32 formula units, Hf30Mg2O62, with a smooth cutoff centred at 570 eV (510 in HSE06). Structures were searched with the learned potential PET-MAD, and relaxed on the forces of r²SCAN+rVV10. The cations are in one fixed quasi-random arrangement. Vacancies and guest anions are on the lowest sites that a search of each stress-free phase found. The search for the tetragonal phase leans against forms in which Hf and Zr lose their eighth bond, so such a form can lie lower. The film is a bulk cell with no surfaces, whose plane is held at this strain from the same composition's stress-free polar phase (positive is tensile). It can stretch and shear out of that plane. The other phases are clamped to that plane, each in the lowest of the orientations that fit it best. One that wasn't found may last in an orientation that fits less well. Values in r²SCAN, PBEsol and LDA are each relaxed again in that functional, on its own lattice. Gaps are between the last filled and the first empty level on four k-points that include Γ, after a search for lower electronic states, and HSE06's are on the r²SCAN+rVV10 structures. Optical permittivities and Born charges are by perturbation theory, on k-points that our DFT code refines. The ions' harmonic response, the stiffness and the Berry phases are by finite differences on the k-point (¼, ¼, ¼).", "definitions": "Permittivities are relative and at fixed strain, stiffnesses are at fixed field, and piezoelectric constants are the proper ones. All are those of one domain, with no part from moving walls, hopping defects or a change of phase. Axes 1, 2 and 3 are x, y and z, which lie along or near each cell's a, b and c. In the polar phase a is the long axis, and c points along the polarisation as counted from the fluorite structure. The tetragonal phase has a cell like the fluorite's, and its fourfold axis is that of its largest shift, which is usually a. d33f is along the normal of the film, with the plane across it clamped. A mean is a third of the trace. Stiffnesses are the slopes of the stress in the strained state, and C13 is that of σ3. The effective polar frequency is that at which one vibration with all the Born charges' strength would give the ions' part of the permittivity. The shifts are means along axis 3, for a field or a strain along it, and linearity is tested only there. Coordinations are Hoppe's effective ones.", "known_errors": ["Mean errors of r²SCAN+rVV10 against measurements at room temperature, with marks that were set beforehand: monoclinic and polar fluorites' static permittivity, 17% on 4 values (mark 25%); bulk yttria-stabilised zirconia's static permittivity, 21% on 4 values (mark 20%) and 44% on 1 change with doping, which misses; doped tetragonal and cubic films' static permittivity, 41% on 6 values (mark 25%), which misses; yttria-stabilised zirconia's optical permittivity, 9% on 1 value (mark 10%).", "For HfO2 and its alloys alone, the sizes were off by these amounts: static permittivity −31 to +145% (8 values).", "For ZrO2 and its alloys alone, the sizes were off by these amounts: static permittivity −11 to +27% (6 values); optical permittivity +9% (1 value).", "Laboratories differ by up to about half on these permittivities. Stiffnesses, piezoelectric constants, strained films and uncompensated vacancies weren't checked against measurements.", "Against denser k-meshes, in one or two doped cells, the semilocal permittivities, stiffnesses and e33 moved by 0.2% at most, and the shears' e by under 2%, but the one k-point splits tetragonal HfO2's two equal principal values by up to 6%.", "In 16 polar cells VASP, along our DFT code's patterns of shifts, differed on average by 2.9% in the ions' part of ε33, 3.7% in e33 and 0.6% in C33.", "In 3 doped hafnias, the standard deviation between two or three quasi-random arrangements was 0 to 2% in the monoclinic phase's mean static permittivity, 1 to 5% in the polar one's, 18 to 39% in the tetragonal one's and 7 to 43% in e33.", "In 5 doped zirconias, the standard deviation between two or three quasi-random arrangements was 0 to 1% in the monoclinic phase's mean static permittivity, 1 to 10% in the polar one's, 2 to 7% in the tetragonal one's and 3 to 32% in e33."], "doubts": ["Some of these results are doubtful; see the notes after them."], "phases": {"polar orthorhombic (Pca2₁)": {"mean_static_permittivity": {"r²SCAN+rVV10": 20.7, "r²SCAN": 21.2, "PBEsol": 22.0, "LDA": 21.1}, "static_permittivity_normal_to_the_film": {"r²SCAN+rVV10": 22.3, "r²SCAN": 22.7, "PBEsol": 23.3, "LDA": 22.5}, "static_permittivity_11_22_33": {"r²SCAN+rVV10": [18.3, 21.5, 22.3], "r²SCAN": [18.7, 22.2, 22.7], "PBEsol": [19.4, 23.2, 23.3], "LDA": [18.6, 22.2, 22.5]}, "mean_optical_permittivity": {"r²SCAN+rVV10": 4.59, "r²SCAN": 4.57, "PBEsol": 4.98, "LDA": 5.0}, "e33_C_per_m2": {"r²SCAN+rVV10": -0.83, "r²SCAN": -0.75, "PBEsol": -0.8, "LDA": -0.9}, "e31_C_per_m2": {"r²SCAN+rVV10": -0.81, "r²SCAN": -1.07, "PBEsol": -0.82, "LDA": -0.48}, "e32_C_per_m2": {"r²SCAN+rVV10": -1.07, "r²SCAN": -1.07, "PBEsol": -1.04, "LDA": -1.02}, "e15_C_per_m2": {"r²SCAN+rVV10": 0.0, "r²SCAN": -0.06, "PBEsol": -0.01, "LDA": 0.08}, "e24_C_per_m2": {"r²SCAN+rVV10": 0.65, "r²SCAN": 0.62, "PBEsol": 0.67, "LDA": 0.75}, "d33f_pm_per_V": {"r²SCAN+rVV10": -2.04, "r²SCAN": -1.85, "PBEsol": -2.08, "LDA": -2.22}, "C11_C22_C33_GPa": {"r²SCAN+rVV10": [372, 394, 405], "r²SCAN": [358, 390, 403], "PBEsol": [355, 374, 385], "LDA": [382, 394, 403]}, "C23_C13_C12_GPa": {"r²SCAN+rVV10": [133, 113, 147], "r²SCAN": [130, 106, 138], "PBEsol": [129, 111, 142], "LDA": [139, 125, 158]}, "C44_C55_C66_GPa": {"r²SCAN+rVV10": [81, 83, 112], "r²SCAN": [80, 79, 109], "PBEsol": [75, 78, 105], "LDA": [78, 85, 112]}, "gap_eV": {"r²SCAN+rVV10": 4.32, "r²SCAN": 4.38, "PBEsol": 3.85, "LDA": 3.84, "HSE06": 5.46}, "lattice_constants_A": {"r²SCAN+rVV10": [5.204, 5.024, 5.059], "r²SCAN": [5.22, 5.035, 5.074], "PBEsol": [5.203, 5.023, 5.058], "LDA": [5.156, 4.982, 5.014]}, "what_explains_them_in_r²SCAN+rVV10": {"angles_deg": [90.4, 90.2, 90.0], "volume_per_cation_site_A3": 33.07, "density_g_per_cm3": 10.037, "by_element": {"Mg": {"coordination": 5.1, "bond_A": 2.073, "bader_charge_e": 1.77, "mean_born_charge_e": 2.26, "shift_against_O_pm_per_MV_per_cm": 0.78, "shift_against_O_pm_per_percent_of_strain": -1.06}, "Hf": {"coordination": 6.6, "bond_A": 2.125, "bader_charge_e": 2.72, "mean_born_charge_e": 5.14, "shift_against_O_pm_per_MV_per_cm": 0.74, "shift_against_O_pm_per_percent_of_strain": -0.68}, "O": {"coordination": 3.4, "bond_A": 2.122, "bader_charge_e": -1.38, "mean_born_charge_e": -2.56}}, "mean_stress_in_the_plane_GPa": 0.1, "anions'_mean_polar_shift_A": 0.249, "vacancies'_and_guest_anions'_sites": [{"what": "anion vacancy", "bonded_sites": ["Hf", "Hf", "Mg"], "nearest_dopant_A": 2.2, "nearest_vacancy_A": 3.0}, {"what": "anion vacancy", "bonded_sites": ["Hf", "Hf", "Mg"], "nearest_dopant_A": 2.0, "nearest_vacancy_A": 3.0}], "effective_polar_frequency_per_cm": 305, "ions'_part_of_the_permittivity_33": {"linear": 17.8, "between fields of ±1 MV/cm": 17.8}, "with_the_ions_clamped": {"e33_C_per_m2": 0.53, "C33_GPa": 451}, "ions'_part_of_e33_C_per_m2": {"linear": -1.35, "between strains of ±0.5%": -1.36}}}, "tetragonal (P4₂/nmc)": {"orientation": "It has its fourfold axis in the film's plane.", "mean_static_permittivity": {"r²SCAN+rVV10": 31.3, "r²SCAN": 34.9, "PBEsol": 35.2, "LDA": 31.2}, "static_permittivity_normal_to_the_film": {"r²SCAN+rVV10": 35.8, "r²SCAN": 38.0, "PBEsol": 38.6, "LDA": 34.3}, "static_permittivity's_principal_values": {"r²SCAN+rVV10": [19.1, 33.8, 41.1], "r²SCAN": [19.1, 34.8, 50.7], "PBEsol": [20.3, 35.4, 49.8], "LDA": [20.4, 34.2, 39.0]}, "mean_optical_permittivity": {"r²SCAN+rVV10": 4.6, "r²SCAN": 4.57, "PBEsol": 4.98, "LDA": 5.01}, "gap_eV": {"r²SCAN+rVV10": 4.8, "r²SCAN": 4.83, "PBEsol": 4.26, "LDA": 4.22, "HSE06": 5.97}, "lattice_constants_A": {"r²SCAN+rVV10": [5.204, 5.024, 5.051], "r²SCAN": [5.22, 5.035, 5.069], "PBEsol": [5.203, 5.023, 5.053], "LDA": [5.156, 4.982, 5.002]}, "share_of_Hf_and_Zr_with_eight_bonds_of_those_that_vacancies_allow": {"r²SCAN+rVV10": 0.53, "r²SCAN": 0.53, "PBEsol": 0.53, "LDA": 0.53}, "what_explains_them_in_r²SCAN+rVV10": {"angles_deg": [90.6, 90.4, 90.0], "volume_per_cation_site_A3": 33.01, "density_g_per_cm3": 10.055, "by_element": {"Mg": {"coordination": 4.9, "bond_A": 2.047, "bader_charge_e": 1.77, "mean_born_charge_e": 2.24, "shift_against_O_pm_per_MV_per_cm": 1.69}, "Hf": {"coordination": 6.6, "bond_A": 2.13, "bader_charge_e": 2.73, "mean_born_charge_e": 5.15, "shift_against_O_pm_per_MV_per_cm": 1.3}, "O": {"coordination": 3.4, "bond_A": 2.127, "bader_charge_e": -1.38, "mean_born_charge_e": -2.56}}, "mean_stress_in_the_plane_GPa": 1.0, "anions'_mean_tetragonal_shift_along_a_b_c_A": [0.26, 0.0, 0.03], "vacancies'_and_guest_anions'_sites": [{"what": "anion vacancy", "bonded_sites": ["Hf", "Hf", "Hf", "Mg"], "nearest_dopant_A": 2.1, "nearest_vacancy_A": 5.7}, {"what": "anion vacancy", "bonded_sites": ["Hf", "Hf", "Hf", "Mg"], "nearest_dopant_A": 2.1, "nearest_vacancy_A": 5.7}], "effective_polar_frequency_per_cm": 236, "ions'_part_of_the_permittivity_33": {"linear": 31.1, "between fields of ±1 MV/cm": 31.6}}}, "monoclinic (P2₁/c)": {"orientation": "It has its long axis (when stress-free) along the film's normal and its twofold axis in the film's plane.", "mean_static_permittivity": {"r²SCAN+rVV10": 16.5, "r²SCAN": 16.9, "PBEsol": 17.4, "LDA": 16.6}, "static_permittivity_normal_to_the_film": {"r²SCAN+rVV10": 14.4, "r²SCAN": 14.8, "PBEsol": 15.1, "LDA": 14.4}, "static_permittivity's_principal_values": {"r²SCAN+rVV10": [14.2, 17.5, 17.7], "r²SCAN": [14.6, 17.8, 18.2], "PBEsol": [14.9, 18.5, 18.7], "LDA": [14.2, 17.7, 17.9]}, "mean_optical_permittivity": {"r²SCAN+rVV10": 4.46, "r²SCAN": 4.43, "PBEsol": 4.82, "LDA": 4.85}, "gap_eV": {"r²SCAN+rVV10": 4.2, "r²SCAN": 4.26, "PBEsol": 3.74, "LDA": 3.7, "HSE06": 5.35}, "lattice_constants_A": {"r²SCAN+rVV10": [5.204, 5.024, 5.261], "r²SCAN": [5.22, 5.035, 5.281], "PBEsol": [5.203, 5.023, 5.266], "LDA": [5.156, 4.982, 5.218]}, "what_explains_them_in_r²SCAN+rVV10": {"angles_deg": [98.7, 89.8, 90.0], "volume_per_cation_site_A3": 33.99, "density_g_per_cm3": 9.764, "by_element": {"Mg": {"coordination": 5.7, "bond_A": 2.101, "bader_charge_e": 1.77, "mean_born_charge_e": 2.24, "shift_against_O_pm_per_MV_per_cm": 0.53}, "Hf": {"coordination": 6.6, "bond_A": 2.118, "bader_charge_e": 2.71, "mean_born_charge_e": 5.06, "shift_against_O_pm_per_MV_per_cm": 0.4}, "O": {"coordination": 3.4, "bond_A": 2.118, "bader_charge_e": -1.37, "mean_born_charge_e": -2.52}}, "mean_stress_in_the_plane_GPa": -0.6, "vacancies'_and_guest_anions'_sites": [{"what": "anion vacancy", "bonded_sites": ["Hf", "Hf", "Mg"], "nearest_dopant_A": 2.0, "nearest_vacancy_A": 6.1}, {"what": "anion vacancy", "bonded_sites": ["Hf", "Hf", "Mg"], "nearest_dopant_A": 2.0, "nearest_vacancy_A": 6.1}], "effective_polar_frequency_per_cm": 348, "ions'_part_of_the_permittivity_33": {"linear": 10.1, "between fields of ±1 MV/cm": 10.1}}}}, "r²SCAN+rVV10_structure_of_the_polar_phase": {"cell_A": [[10.408, 0.0, 0.0], [0.0, 10.047, 0.0], [-0.035, -0.078, 10.119]], "fractional_positions": {"Mg": "0.9792 0.9584 0.0107; 0.7625 0.5085 0.7327", "Hf": "0.9829 0.9912 0.5060; 0.0110 0.7583 0.7546; 0.0155 0.7580 0.2513; 0.9793 0.4878 0.9942; 0.9808 0.4991 0.5008; 0.0244 0.2795 0.7402; 0.0071 0.2640 0.2641; 0.7496 0.9814 0.7456; 0.7708 0.9914 0.2453; 0.7334 0.7555 0.9952; 0.7317 0.7579 0.4954; 0.7661 0.4931 0.2510; 0.7426 0.2549 0.0031; 0.7361 0.2628 0.5102; 0.4805 0.9911 0.0035; 0.4801 0.9914 0.5007; 0.5151 0.7545 0.7491; 0.5158 0.7594 0.2494; 0.4932 0.4892 0.0009; 0.4850 0.4895 0.5001; 0.5242 0.2627 0.7524; 0.5210 0.2568 0.2527; 0.2597 0.9892 0.7578; 0.2623 0.9885 0.2539; 0.2305 0.7581 0.0012; 0.2325 0.7599 0.5032; 0.2714 0.4987 0.7487; 0.2667 0.4911 0.2440; 0.2515 0.2604 0.9864; 0.2374 0.2576 0.4963", "O": "0.8631 0.8766 0.8725; 0.8777 0.8547 0.6252; 0.8668 0.8599 0.3766; 0.8762 0.8389 0.1285; 0.9317 0.5886 0.8243; 0.8154 0.5932 0.5540; 0.9346 0.5887 0.3169; 0.8127 0.5835 0.0647; 0.8950 0.3172 0.8865; 0.8839 0.3647 0.6269; 0.8661 0.3560 0.3796; 0.8854 0.3597 0.1321; 0.8303 0.1011 0.5998; 0.9318 0.0936 0.3341; 0.8493 0.0979 0.0805; 0.6056 0.8982 0.8732; 0.6270 0.8930 0.6211; 0.6145 0.8970 0.3726; 0.6331 0.8965 0.1215; 0.6839 0.6714 0.8140; 0.5628 0.6622 0.5644; 0.6830 0.6631 0.3146; 0.5662 0.6620 0.0686; 0.6234 0.3872 0.8819; 0.6305 0.3952 0.6266; 0.6192 0.3943 0.3776; 0.6365 0.3915 0.1290; 0.6892 0.1520 0.8294; 0.5744 0.1528 0.5796; 0.6853 0.1576 0.3282; 0.5747 0.1531 0.0778; 0.3627 0.8568 0.8771; 0.3780 0.8586 0.6281; 0.3661 0.8539 0.3769; 0.3812 0.8558 0.1262; 0.4375 0.5887 0.8211; 0.3179 0.5913 0.5692; 0.4334 0.5867 0.3141; 0.3152 0.5835 0.0653; 0.3741 0.3595 0.8703; 0.3845 0.3533 0.6235; 0.3662 0.3558 0.3710; 0.3904 0.3528 0.1212; 0.4191 0.1034 0.8332; 0.3158 0.0925 0.5766; 0.4291 0.0927 0.3252; 0.3047 0.0903 0.0746; 0.1117 0.8899 0.8802; 0.1282 0.8987 0.6298; 0.1164 0.8941 0.3803; 0.1311 0.8909 0.1308; 0.1849 0.6644 0.8166; 0.0659 0.6645 0.5729; 0.1853 0.6579 0.3228; 0.0715 0.6467 0.0767; 0.1308 0.4043 0.8703; 0.1363 0.3997 0.6212; 0.1154 0.3974 0.3724; 0.1315 0.3531 0.1178; 0.1518 0.1489 0.8392; 0.0715 0.1625 0.5732; 0.1763 0.1576 0.3185"}}, "notes_on_the_results": {"doubts": ["In every method the tetragonal cell has distorted with the cell's own period, and only 53% of the Hf and Zr that could have eight bonds keep them. That can halve its permittivity."]}, "run_times": ["one phase's search with PET-MAD, and its r²SCAN+rVV10 relaxations in our DFT code, 3 runs (94 atoms): 1,302 to 2,047 s each on 4 vCPUs (AMD EPYC).", "one phase's search with PET-MAD, and its r²SCAN+rVV10 relaxations in our DFT code, 3 runs (94 atoms): 1,496 to 2,725 s each on 8 vCPUs (AMD EPYC).", "one phase's r²SCAN+rVV10 relaxations in our DFT code as a clamped film, with starts and steps from PET-MAD, 3 runs (94 atoms): 248 to 537 s each on 8 vCPUs (AMD EPYC, Intel Xeon).", "r²SCAN+rVV10 relaxations and responses to fields and strains, for 3 phases, in our DFT code (94 atoms): 3,133 s on 16 vCPUs (AMD EPYC).", "the phases relaxed again in r²SCAN, in our DFT code, with steps from PET-MAD (94 atoms): 198 s on 8 vCPUs (AMD EPYC).", "r²SCAN relaxations and responses to fields and strains, for 3 phases, in our DFT code (94 atoms): 3,207 s on 16 vCPUs (AMD EPYC 9755).", "the phases relaxed again in PBEsol, in our DFT code, with steps from PET-MAD (94 atoms): 292 s on 8 vCPUs (Intel Xeon).", "PBEsol relaxations and responses to fields and strains, for 3 phases, in our DFT code (94 atoms): 1,242 s on 16 vCPUs (AMD EPYC).", "the phases relaxed again in LDA, in our DFT code, with steps from PET-MAD (94 atoms): 248 s on 8 vCPUs (AMD EPYC).", "LDA relaxations and responses to fields and strains, for 3 phases, in our DFT code (94 atoms): 1,164 s on 16 vCPUs (AMD EPYC).", "HSE06 single points in our DFT code, with a search for lower electronic states (94 atoms): 29 s on one H100."]}